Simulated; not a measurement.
{"film": "amorphous InGaZnO₄ of low density (5.24 g/cm³)", "defect": "an oxygen vacancy", "method": "Plane-wave PAW DFT in VASP 6.6.1, with the potentials In_d, Ga_d_GW, Zn, O and H, at 450 eV, in a periodic amorphous cell of about 72 metal atoms, made self-consistent at the one k-point (¼, ¼, ¼). Each run begins with a rough one in PBEsol, which in a charged cell gives a BRMIX warning, as it starts from neutral atoms. Every run is a single point at a structure that r²SCAN relaxed in our DFT code, in a cell that a learned potential had quenched. A defect's structure is a minimum from a search about one site. It needn't be the lowest there, nor its charge the stable one. The cell has one defect for about 100 O, and a uniform background cancels any charge. Its O are matched to the perfect film's by the least movement, which also names any vacant site, and a distance from the defect is from the nearest of that site and its H. r²SCAN and LAK are meta-GGAs, and HSE06 is a screened hybrid. A shift is a core electron's binding energy, as XPS sees it, less its element's mean in the perfect cell. An initial-state shift has no hole, and is that of the depth of r²SCAN's 1s level, for the metals too. A shift with the hole comes from the cost in total energy of taking an electron from one atom's O 1s, In 3d, Ga 2p or Zn 2p shell and out of the cell, while the valence electrons relax, without spin, and the atoms and the other core electrons are held. That cost less the 1s level's depth is set against its mean over eight O, or two atoms of that metal, drawn at random from the perfect cell, and the difference is added to the initial-state shift. A defect's cell is aligned with the perfect one on the levels of the half of the atoms that lie furthest from the defect. The atoms described are any hydroxyl's O, the nearest metal to any H on metal and, where electrons are trapped, the nearby metal or pair of metals whose spheres gain most s electrons in r²SCAN. Beside an H, those must also match the metals that hold the electrons in our DFT code. If that leaves no O or no metal, the most changed one is added, which is that within 4 Å whose 1s level the defect moves most, up or down. In, Ga and Zn count as bonded to O within 2.65, 2.35 and 2.5 Å, and to H within 2.45, 2.2 and 2.25, and H to O within 1.3.", "film's_making": "The film is modelled by 8 cubic, periodic and stoichiometric cells of 168 atoms, with no surface and no hydrogen of their own. A learned potential cooled each from a melt, at 10 K/ps from 1,900 to 700 K, in a swollen box that it then released, which left it less dense, with wider voids. r²SCAN relaxed the cells to zero pressure, though a cube keeps a shear stress of about 1 GPa, and aged them: it put a vacancy (neutral, and +2) or a proton at each O, or a hydride beside each metal atom, relaxed, undid that and relaxed again, and kept any form that was over 0.04 eV lower with no O–O or metal–metal bond. A wider search can still find lower ones. A sputtered or ALD film isn't made so, and its structure may differ.", "known_errors": "An initial-state shift can have the wrong sign beside a defect: in our first 450 or so defects, r²SCAN's hole added 0.4 to 1.0 eV at a hydroxyl, and took 0.3 to 1.0 eV from a metal with trapped electrons, 0.2 ± 0.1 from a hydride's metal and 0.1 ± 0.2 from an O beside a vacancy. Beside a charged defect that was alone, with no free carriers, the shifts would be roughly 0.2 eV higher for each positive charge and lower for each negative one, which can be 100% of them, and that isn't added. The few drawn atoms leave the zero of the shifts with a hole unsure by about 0.04 eV, or 8% of a shift of 0.5 eV. In five defects' cells, a cutoff of 600 eV or four k-points moved r²SCAN's shifts by at most 0.01 eV, or 2% of their mean size. Between gases, such shifts were within about 5% of those of PySCF with all electrons, though each metal had only two or three gases. No larger cell was tried, and no second code has repeated a film.", "lab_check": "Against hydroxyls' measured O 1s shifts in eight crystalline hydroxides and oxyhydroxides, r²SCAN's were 14% (0.16 eV) off on average, mostly too small, which passes our bar of 25%. LAK's and HSE06's were 12% off. In amorphous InGaZnO₄, ZnGa₂O₄ and ZnAl₂O₄, seven separations of O 1s from a metal's line, less the same in that metal's own oxide, were 92% (0.23 eV) off in r²SCAN, which misses that bar, though the sources themselves scatter by 0.1 to 0.3 eV. The shifts of metal–metal bonds in GaSe and InSe had the right sign and were 33% too small, but are too few for a test. No shift at a vacancy or a hydride was checked.", "series": "XPS shifts: oxygen vacancies in amorphous InGaZnO₄ of low density (5.24 g/cm³)", "cell": {"name": "cell 8, site 117", "atoms_with_no_defect": "In24 Ga24 Zn24 O96", "side_Å": 13.34, "film's_density_g/cm³": 5.24}, "charge": "+2", "metals_about_the_vacant_site_in_the_perfect_film": "InGa2", "atoms_within_4_Å_of_the_defect_or_described_below,_by_their_numbers_in_this_cell,_xyz_in_Å": "the vacant site: 0.00 0.00 0.00; O 151: 1.40 1.06 -0.70; Ga 32: 1.56 0.17 1.07; O 93: 0.62 -1.41 1.17; Ga 27: -0.23 1.13 -1.62; O 123: -1.34 1.72 -0.17; In 4: -1.25 -2.21 0.68; O 158: 1.08 1.34 2.38; In 16: -0.14 2.64 1.36; O 145: -0.17 -0.12 -2.97; O 164: -2.51 -0.80 1.43; O 82: -1.04 -2.48 -1.42; O 127: 3.28 -0.26 0.88; Zn 59: -3.08 0.96 1.24; Ga 44: -1.26 -1.59 -3.05; Ga 29: 2.30 2.73 -1.03; O 159: -0.44 2.69 -2.59; O 92: 1.50 3.54 0.40; In 0: 1.80 -3.08 1.51", "atoms": [{"line": "O 1s of atom 123", "is": "the most changed O within 4 Å", "neighbours_(and_how_many_O_each_metal_has)": "Ga at 1.92 Å (4 O), In at 2.16 Å (4 O), In at 2.37 Å (6 O), Zn at 2.37 Å (4 O)", "from_the_defect_Å": 2.19, "in_the_perfect_film": "Zn at 2.00 Å (4 O), In at 2.04 Å (4 O), In at 2.08 Å (5 O)", "moved_from_there_Å": 0.74, "initial-state_shift_in_r²SCAN_eV": 0.83, "of_which_the_change_from_the_perfect_film_eV": 1.24, "shift_with_the_hole_eV": {"r²SCAN": 0.56, "LAK": 0.59, "HSE06": 0.61}}, {"line": "Ga 2p of atom 29", "is": "the most changed metal within 4 Å", "neighbours": "O at 1.83, 1.86, 1.87 and 1.93 Å; nearest metal Zn at 2.96 Å", "from_the_defect_Å": 3.72, "in_the_perfect_film": "O at 1.81, 1.85, 1.86 and 1.86 Å; nearest metal Zn at 3.01 Å", "moved_from_there_Å": 0.24, "initial-state_shift_in_r²SCAN_eV": 0.66, "of_which_the_change_from_the_perfect_film_eV": 0.78, "shift_with_the_hole_eV": {"r²SCAN": 0.63, "LAK": 0.68, "HSE06": 0.66}}], "other_atoms_within_4_Å": {"columns": "the atom (and its neighbours), its distance from the defect in Å, its initial-state shift in r²SCAN, and the change in that from the perfect film, in eV", "rows": ["O 151 (Ga3, was Ga2Zn) 1.89 0.88 1.22", "Ga 32 (4 O) 1.90 0.27 0.32", "O 93 (In2Ga) 1.94 0.51 0.66", "Ga 27 (4 O) 1.99 0.77 0.76", "In 4 (5 O) 2.63 0.38 0.31", "O 158 (InGaZn) 2.94 0.26 0.03", "In 16 (4 O) 2.98 0.46 0.46", "O 145 (Ga2Zn) 2.98 0.69 0.53", "O 164 (InZn2) 3.00 0.06 0.28", "O 82 (InGa2) 3.04 0.71 0.24", "O 127 (Ga2Zn, was InGa2Zn) 3.40 -0.32 -0.28", "Zn 59 (4 O) 3.46 0.49 0.60", "Ga 44 (4 O) 3.67 0.46 0.23", "O 159 (InGa2) 3.75 0.16 0.14", "O 92 (In2Ga) 3.87 0.21 0.07", "In 0 (4 O, was 5 O) 3.88 0.63 0.42"]}, "initial-state_shifts_in_r²SCAN_of_the_cell's_95_O": {"mean_change_from_the_perfect_film_of_the_10_within_4_Å_eV": 0.41, "greatest_eV": {"here": 0.93, "at_the_same_sites_in_the_perfect_film": 0.76}, "number_over_+0.8_eV": {"here": 4, "at_the_same_sites_in_the_perfect_film": 0}}, "rough_addition_to_the_shifts_beside_the_defect_if_it_were_alone,_with_no_background_or_free_carriers,_as_a_point_charge_in_the_film's_calculated_static_permittivity_eV": 0.5, "mean_seconds_for_one_hole_on_16_vCPUs,_with_the_last_two_starting_from_r²SCAN's_orbitals": {"the start in PBEsol": 218, "r²SCAN": 350, "LAK": 390, "HSE06": 1856}, "run_times": ["r²SCAN ground state, with core levels and field gradients, in VASP, 2 runs (167 to 168 atoms): 573 to 616 s each on 16 vCPUs (AMD EPYC).", "single points with a core hole in r²SCAN, then LAK, then HSE06, in VASP, 2 runs (167 atoms): 2,746 to 2,886 s each on 16 vCPUs (Intel Xeon).", "LAK ground state, with core levels and field gradients, in VASP (167 atoms): 1,094 s on 16 vCPUs (AMD EPYC).", "HSE06 ground state, with core levels and field gradients, in VASP (167 atoms): 4,194 s on 16 vCPUs (AMD EPYC)."]}